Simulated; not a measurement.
{"formula": "Ta2Pt3Se8", "space_group": "Pbam", "property": "point defect", "of": {"defect": "interstitial Se"}, "method": {"name": "HSE06 supercell at one k-point, with the atoms held where r²SCAN left them after a search in PBEsol, and corrected for its size", "program": "VASP 6.6.1, with our DFT code for the band gap and the permittivities, our DFT code for the step to the valence-band top, and pydefect 0.10.1 for the correction", "known_error": "This sort of defect wasn't checked systematically, but donors' levels deeper than 0.1 eV were 0.3 eV from measured ones on average, and anion vacancies' 0.5 eV. Any check of this hybrid's levels against measurement, here or in the notes, used r²SCAN's step from the supercell's highest filled level to the valence-band top. None was repeated with the hybrid's own step, which is used here. That step is calculated in our DFT code, and is taken to be the same in VASP."}, "notes": ["Charges from +2 to −2 were calculated, in a supercell of 78 atoms whose images lie 10.8 Å apart. There, at one mean-value k-point, away from Γ, VASP relaxed 17 defect structures with PBEsol, and then, with r²SCAN, the best at each charge that the defect held. A relaxation stops, often at its first step in the second functional, once it is predicted to gain under 4 meV more in the first or 8 meV in the second, and that gain is counted. One that runs out of steps may have up to 50 meV left. The size correction (after Kumagai and Oba) uses a static permittivity of 11.7 to 18.6 by axis.", "This method has missed carriers that trap themselves on low-spin Co in its oxides, so it may miss one on Pt here, and a level near a band edge may in truth be deeper.", "Each charge's spin was chosen at a k-point that splits degenerate levels, and in PBEsol unless another came close there, so a higher one may be the true one. Only its likeliest places were calculated, so a lower one may have been missed. Only the nearest neighbours are listed, so longer bonds may be left out."], "caution": "Some of these results are doubtful; see the notes after them.", "values": {"host_band_gap_eV": 1.17, "stable_charges": [0], "further_charges_may_be_stable": true, "transition_levels": []}, "structure": {"cell": {"a": 11.07, "b": 15.297, "c": 3.587}, "sites": [["Pt", "2a", 0, 0, 0], ["Pt", "4g", 0.1441, 0.2778, 0], ["Ta", "4h", 0.2006, 0.8749, 0.5], ["Se", "4g", 0.0308, 0.8418, 0], ["Se", "4g", 0.2216, 0.9996, 0], ["Se", "4h", 0.0667, 0.3747, 0.5], ["Se", "4h", 0.2347, 0.7085, 0.5]], "relaxed_in": "r²SCAN", "starting_structure": "a calculated one from the Materials Project"}, "ground_state": {"method": "r²SCAN", "program": "our DFT code", "energy_above_hull_meV_per_atom": 0, "magnetic_order": "none"}, "notes_on_the_results": {"notes": ["VASP then ran HSE06 on five of the defect's structures and on the perfect cell, with the atoms held. Those are the states that were stable in r²SCAN or might become so, and the hybrid hasn't tested any other charge. The valence-band top is the perfect cell's highest level, moved by HSE06's own step from its k-point to the true top, and the gap of 1.2 eV is HSE06's by our DFT code. These values leave out spin–orbit coupling, which narrows the ground state's gap by 0.05 eV. The step from the perfect cell's highest filled level to the valence-band top is 0.12 eV, by two HSE06 runs in our DFT code on r²SCAN's structures: the perfect supercell at its one k-point, and the crystal's own cell on a k-mesh. Having only one k-point shifts that level, usually downwards through the exact exchange, and counting the step from it cancels that error.", "A carrier is widely spread in the hybrid. In so small a cell its exchange with itself and the size correction then make its level too deep, so that isn't settled.", "A charge of +1 isn't counted, since its last carriers are probably the band's own, which only so small a cell holds near the defect.", "As the Fermi level rises through the gap, the defect's charge seems to go from +1 to 0. (+1/0) isn't settled, and came out 0.20 eV above the valence-band top and 0.97 eV below the conduction-band bottom. No negative state was found to be stable in the gap.", "Counting from the valence-band top, the study from r²SCAN's energies, in the same gap, has (+2/0) at 0.13 eV. Not all of that study's levels are settled.", "At a charge of 0, it has 2 Se at 2.31 to 2.81 Å and 1 Pt at 2.43 Å, and one Se atom has moved 1.0 Å away from it. At a charge of +1, with one unpaired electron and 34% of the atoms' spin on one Se, it has 1 Se at 2.31 Å and 1 Pt at 2.41 Å, and one Se atom has moved 1.0 Å away from it.", "At a charge of +1 a carrier has a wide orbital, which in so small a cell gains up to 0.07 eV too much by exchange with itself, so it may be bound that much less.", "The remaining notes are on the crystal's structure and ground state.", "At its size, the gap in r²SCAN is typically 20 to 40% too narrow, by our tests, and can be under half the real one."]}, "run_times": {"this_property": ["Our DFT code, r²SCAN single point (26 atoms, 20 k-points): 24 s on 4 vCPUs (AMD EPYC).", "Our DFT code, HSE06 single point with band energies (26 atoms, 24 k-points, bands at 2 k-points): 5.2 min on 32 vCPUs (AMD EPYC).", "Our DFT code, HSE06 single point (26 atoms, 24 k-points): 4.2 min on 32 vCPUs (AMD EPYC).", "Our DFT code, r²SCAN single point with band energies (26 atoms, 32 k-points, bands at 4 k-points): 42 s on 4 vCPUs (AMD EPYC).", "Our DFT code, r²SCAN DFPT Γ-point phonons, permittivity and Born charges with their ground state (26 atoms, 40 k-points, further k-points of its own for the field's response): 15 s on one H100 GPU.", "pydefect, finite-size charge corrections, 19 runs: 2 to 3 s each on 4 vCPUs, summing to 44 s.", "Our DFT code, HSE06 single point of the perfect supercell for the step to the valence-band top (78 atoms, 1 k-point): 1.7 min on 16 vCPUs (Intel Xeon).", "Our DFT code, HSE06 single point with band edges for the step to the valence-band top (26 atoms, 42 k-points): 2.8 min on 16 vCPUs (Intel Xeon).", "Its runs, timed or not, include those on the perfect crystal, and the semilocal search for the defect's structures."]}}